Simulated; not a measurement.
{"formula": "LaTaIr", "space_group": "P4/nmm", "property": "optical response and colour of a metal", "method": {"name": "r²SCAN", "program": "dft", "known_error": "In our tests on 21 metals, its reflectance near 633 nm missed the measured one by 4 percentage points in the median, but by 19 to 28 in copper, TiN and AuAl₂, and in an earlier test by 38 in VN."}, "notes": ["The spectrum is that of independent particles, without local fields or spin–orbit coupling. The free electrons' damping isn't calculated, but taken as 0.1 eV. The transitions between bands are smeared by 0.1 eV, and their lifetimes, which would smooth peaks and dips, are left out.", "A reflectance is a flat surface's at normal incidence, and the colour is that of its mirror reflection in daylight. They and ε are means over polarisations. The film is free-standing and has that mean ε, and the sunlight is AM1.5G. The sphere is far smaller than the wavelength, and a value for a range is a mean over photon energy.", "r²SCAN misplaces the f levels of La, so the transitions from or to them are unreliable.", "The lowest plasmon is taken as the first energy at which ε₁ rises through zero with an ε₂ under 2, or under 5 if that zero is sharp. The strongest peak of energy loss can lie far higher. Over 8 eV ε₁ often grazes zero, so the plasmon can be many eV wide, and another zero could have counted. Its energy hasn't been tested against measurement."], "values": {"unscreened_plasma_energy_of_free_electrons_eV": 4.2, "least_unscreened_plasma_energy_over_polarisations_eV": 3.85, "polarisation_of_plasmon_and_onset": "across c", "lowest_plasmon_eV": 13.34, "interband_onset_eV": null, "reflectance_percent": {"450 nm": 44, "550 nm": 48, "633 nm": 47, "650 nm": 47}, "permittivity_at_633_nm": {"ε1": 4.7, "ε2": 17}, "interband_ε2": {"0.5 eV": 33, "0.75 eV": 19, "1 eV": 15, "1.25 eV": 21, "1.5 eV": 23, "2 eV": 17, "3 eV": 15, "5 eV": 12}, "colour_CIELAB": {"L*": 74, "a*": -1, "b*": 3, "C*": 3}, "sunlight_absorbed_by_an_opaque_piece_percent": 48, "daylight_through_a_10_nm_film_percent": 27, "width_of_hyperbolic_range_eV": 0.0, "absorption_of_a_small_sphere_in_water_um2_per_um3": {"400 to 700 nm": 14, "700 to 1350 nm": 6.2}, "mean_interband_ε2_from_800_to_2500_nm": 21}, "structure": {"origin_choice": 2, "cell": {"a": 4.559, "c": 6.858}, "sites": [["La", "2c", 0.25, 0.25, 0.3734], ["Ta", "2a", 0.75, 0.25, 0], ["Ir", "2c", 0.25, 0.25, 0.8209]], "relaxed_in": "r²SCAN", "starting_structure": "a calculated one from the Alexandria database"}, "ground_state": {"method": "r²SCAN", "program": "dft", "energy_above_hull_meV_per_atom": 67, "magnetic_order": "none"}, "notes_on_the_results": {"notes": ["The free electrons' plasma energy is 4.20 eV (4.4 across c and 3.8 along c). The plasmon is given for light polarised across c, where the crystal conducts best. That polarisation's ε₁ first rises through zero at 0.99 eV, but with an ε₂ of 17 that is too damped to count as a plasmon. The lowest zero that is sharp, or has little loss, is the plasmon at 13.34 eV.", "Up to 8 eV, the mean ε₂ of the transitions between bands has local peaks of 24 at 1.4 eV and 15 at 3.9 eV. For light polarised across c, the ε₂ of the transitions between bands is already over 1 at 0.3 eV, the lowest energy that is looked at, so no onset is given. A clear window, in which it stays under 1 just above the plasmon, is looked for only where the plasmon lies under 5 eV.", "At 633 nm, depending on the polarisation, it reflects 45% across c and 51% along c, a contrast of 7 points by the unrounded values.", "Between 0.5 and 5 eV, a small sphere of it in water absorbs with its most prominent peak at 3.32 eV, where its cross-section for each volume is 24 μm² per μm³ and ε is 0.94 + 10i for the polarisation that absorbs most. By 5 eV that cross-section has risen further, to 44. The sphere's plasmon needs ε₁ near −3.5 and a small ε₂.", "From 2.24 eV to 2.36 eV, ε₁ is negative for one polarisation and positive for another, and that is the widest of several such stretches. But to count as hyperbolic it has to be larger in size than ε₂ in both, and no such range is 0.05 eV wide. Within that stretch it comes nearest at 2.28 eV, where ε is 4.8 + 16i across c and −0.28 + 18i along c."]}, "run_times": {"this_property": ["r²SCAN single point with independent-particle optics (6 atoms, 392 k-points, 196-point k-mesh for the optics, 127 bands, k·p interpolation between the k-points): 2.1 min on 4 vCPUs (Intel Xeon)."]}}